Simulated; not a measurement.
{"formula": "Ce3Th2PuP6", "space_group": "C2/m", "property": "a calculation that gave no result", "of": {"calculation": "relaxation and ground state"}, "method": {"name": "r²SCAN", "program": "dft"}, "structure": {"left_out_as_possibly_compressed": true, "relaxed_in": null, "starting_structure": "a calculated one from the Alexandria database"}, "notes_on_the_results": {"notes": ["It was stopped before it finished."]}, "run_times": {"relaxation_and_ground_state": ["The learned potential PET-OMat, first guess at the structure, which DFT may not use (12 atoms): 5 s on 4 vCPUs (AMD EPYC).", "r²SCAN single point (12 atoms, 36 k-points, spin-polarised): 8.5 min on 4 vCPUs (Intel Xeon).", "r²SCAN single point, 25 runs (spin-polarised): from 70 s (12 atoms, 180 k-points, light settings) to 60 min (24 atoms, 90 k-points, light settings) on 16 vCPUs, summing to 5.9 h.", "r²SCAN single point (24 atoms, 144 k-points, spin-polarised): 92 min on 32 vCPUs (Intel Xeon).", "r²SCAN relaxation, with its SCF unconverged, 4 runs (spin-polarised): from 2.4 min (12 atoms, 135 k-points) to 24 min (24 atoms, 144 k-points) on 16 vCPUs (Intel Xeon), summing to 38 min.", "r²SCAN relaxation (12 atoms, 135 k-points, spin-polarised, 7 steps): 27 min on 16 vCPUs (Intel Xeon).", "r²SCAN relaxation, 2 runs (12 atoms, 288 k-points, spin-polarised, 4 steps): 17 to 27 min each on 32 vCPUs (Intel Xeon).", "r²SCAN single point, with its SCF unconverged, 2 runs (24 atoms, spin-polarised): 5.0 min (80 k-points, light settings) and 24 min (144 k-points) on 16 vCPUs (Intel Xeon).", "r²SCAN relaxation, unfinished (24 atoms, 144 k-points, spin-polarised): 5.0 h on 32 vCPUs (Intel Xeon).", "Together these used 353 vCPU-hours."]}}